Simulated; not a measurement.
{"formula": "Tb3WO6(BO3)", "space_group": "P6_3", "property": "point defect", "of": {"defect": "Nb on W's site"}, "method": {"name": "r²SCAN supercell at one k-point, searched from several starting structures in PBEsol, relaxed in VASP, given its energies by single points in our DFT code, corrected for its size, and set against HSE06's band edges", "program": "VASP 6.6.1 for the supercells' structures, with our DFT code for their energies, our DFT code for the band edges and the permittivity, and pydefect 0.10.1 for the correction", "known_error": "Twenty-four acceptors' levels were 0.26 eV from measured ones on average, and mostly too deep; formation energies were 0.5 eV off for Schottky and Frenkel pairs, nearly all in halides, and a like calculation of neutral oxygen vacancies was 0.8 eV off. All those tests but the oxygen vacancies' had VASP's energies for the supercells, and not our DFT code's. The cells weren't relaxed again in our DFT code, which would usually change the energies only slightly. A capture's relaxation and emission peak are more sensitive to that."}, "notes": ["Charges from +3 to −1 were calculated, in a supercell of 84 atoms whose images lie 10.0 Å apart. There, at one mean-value k-point, away from Γ, VASP relaxed 16 defect structures with PBEsol, and then, with r²SCAN, the best at each charge that the defect held. A relaxation stops, often at its first step in the second functional, once it is predicted to gain under 4 meV more in the first or 8 meV in the second, and that gain is counted. One that runs out of steps may have up to 50 meV left. The size correction (after Kumagai and Oba) uses a static permittivity of 14.2 to 15.8 by axis.", "This Nb has no valence electron left to give once the defect's charge is −1, so at +1 the further holes are on the host's atoms. Only the nearest neighbours are listed, so longer bonds may be left out. In such a compound of W, HSE06's gap may be too wide as well as too narrow, and the levels' depths err with it. The edges' error also passes into the formation energies of charged states, and of those with a shallow or localised carrier.", "The remaining notes are on the crystal's structure and ground state.", "Tb is calculated as trivalent, with its 4f electrons held in the core, so their moment and levels are left out. Its PAW file is pslibrary's, regenerated with an added f projector that was set by agreement with VASP.", "Tb's filled 4f level can really lie above the anions' bands, and narrow the gap greatly.", "The gap in r²SCAN is usually too narrow, unless a real 4f level lies inside it.", "The ground state's values with spin–orbit coupling are our DFT code's without it, plus the changes that VASP finds in r²SCAN, since our DFT code can't add it with our PAW files that hold 4f electrons in the core."], "caution": "Some of these results are doubtful; see the notes after them.", "structure": {"cell": {"a": 8.478, "c": 5.363}, "sites": [["Tb", "6c", 0.0833, 0.358, 0], ["W", "2b", "1/3", "2/3", 0.458], ["B", "2a", 0, 0, 0.3368], ["O", "6c", 0.0523, 0.181, 0.3462], ["O", "6c", 0.1337, 0.619, 0.2245], ["O", "6c", 0.1977, 0.7315, 0.6653]], "relaxed_in": "r²SCAN", "starting_structure": "a calculated one from the Materials Project"}, "values": {"host_band_gap_eV": 4.86, "stable_charges": [1, -1], "further_charges_may_be_stable": true, "transition_levels": [{"charges": "+1/-1", "above_valence_band_eV": 1.3, "below_conduction_band_eV": 3.56}], "formation_energy_with_fermi_level_at_valence_band_top_eV": {"+1": null, "0": 1.89, "-1": 2.96}, "formation_energy_with_fermi_level_in_mid_gap_eV": 0.53, "growth_for_these_energies": {"favours_the_defect": "most", "chemical_potentials_from_elements_at_0_K_eV": {"Nb": -8.36, "W": -7.2}, "in_equilibrium_with": ["O₂ gas at 1000 K and 1 bar", "solid Tb₂WO₆ from the Materials Project", "solid TbNbO₄ from the Materials Project", "solid Tb₆WO₁₂ (structure by analogy)"]}, "capture_of_a_carrier": {"charge_before": 0, "captures": "electron", "zero_phonon_line_eV": 3.79, "relaxation_energy_eV": 1.25, "mean_phonon_energy_meV": 55, "huang_rhys_factor": 22.8, "classical_barrier_to_nonradiative_capture_eV": 1.3, "emission_peak_if_radiative_eV": 2.54, "emission_width_at_300_K_eV": 0.69}}, "ground_state": {"method": "r²SCAN", "program": "our DFT code", "energy_above_hull_meV_per_atom": 3, "magnetic_order_without_4f_moments": "none"}, "notes_on_the_results": {"notes": ["Aligned by the mean electrostatic potential, HSE06's valence-band top lies 0.74 eV below r²SCAN's, and its conduction-band bottom 0.40 eV above r²SCAN's, whose gap is 3.72 eV with the supercell's settings. These values leave out spin–orbit coupling, which narrows the ground state's gap by 0.06 eV. The 4f electrons of Tb are held in the core, so any band edge, level or trapping that they would bring is left out. Unless it is said below, a deep level stays put while those edges move, so its depth changes by that edge's shift.", "The formation energies and levels are from single points in our DFT code with r²SCAN, at the same k-point, on the structures that VASP relaxed: the perfect cell's and the defect's at charges of +3, +2, +1, 0 and −1. The elements' energies are our DFT code's too, as the chemical potentials are. The structures, the spins, the orbitals that decide which states count and the relaxation that follows a capture are VASP's. So are r²SCAN's own gap and band edges above, and the energy by which the perfect crystal traps a carrier, which therefore compares only roughly with the energies here. Our DFT code holds the 4f electrons of Tb in the core too, with an f projector that was set by agreement with VASP.", "The level (+1/−1) takes more than one electron at once (negative U), and there the charge 0 lies 0.23 eV higher.", "At a charge of −1, it has 6 O at 1.95 to 2.07 Å, where W had 6 O at 1.87 to 1.98 Å. At a charge of +1, it has 6 O at 1.91 to 2.14 Å, where W had 6 O at 1.87 to 1.98 Å, and lies 0.4 Å off the site, and one O atom has moved 0.7 Å off its site, and two O have formed a bond of 1.48 Å. At a charge of +2, with one unpaired electron and 64% of the atoms' spin on two O, it has 6 O at 1.87 to 2.21 Å, where W had 6 O at 1.87 to 1.98 Å, and lies 0.5 Å off the site, and 2 O atoms have moved 0.6 to 0.7 Å off their sites, and two O have formed a bond of 1.37 Å.", "The competing phases have Tb only as trivalent, so a real phase with another valence could raise the defect's least cost. These energies put the crystal 3 meV per atom above its competing phases of other formulas, which is within the functional's error, so it is taken as level with them, which narrows the chemical potentials' range or fixes them.", "At a charge of 0 the defect can capture an electron from the conduction-band bottom, which frees 3.79 eV. The atoms then move, by 3.1 amu^½ Å in mass-weighted distance, and give 1.25 eV to phonons, so the emission peaks at 2.54 eV. Of that relaxation, 0.33 eV is the correction for the cell's size, mostly for the ions' polarisation beyond it. The motion and its forces are only those within the cell. By the forces that set off that motion, the phonons' mean energy is 55 meV, and so the Huang–Rhys factor is 23. That makes the band 0.61 eV wide at half its height in the cold, and 0.69 eV at 300 K. The two states' parabolas cross 1.3 eV up, which is the classical barrier to capture without light. Any error in HSE06's gap passes into these energies. This capture is at the level (0/−1), 1.07 eV above the valence-band top and 3.79 eV below the conduction-band bottom. That isn't among the levels above, since the state at a charge of 0 misses being stable by 0.23 eV where it comes nearest. In that state, with one unpaired electron and 79% of the atoms' spin on two O, it has 6 O at 1.95 to 2.05 Å, where W had 6 O at 1.87 to 1.98 Å. Stiff modes rule the phonons' mean energy, so the Huang–Rhys factor is a lower bound. This isn't the light of a transition within Nb's own d or f shells, which wasn't calculated. The electron is taken from its band's edge, though by this method it first traps itself in this crystal, by 0.55 eV, which would lower the zero-phonon line by as much. In our tests in GaN, this method's emission peaks were 0.15 to 0.9 eV too low.", "Where Nb has a partly filled d or f shell, its levels are less sure, since r²SCAN misplaces such a shell. A real Tb ion may take a hole itself, and turn tetravalent, so a state or level that has holes on other atoms may not be real.", "At a charge of +2 the last hole lies on the host, is repelled by the defect, and is bound by less than the valence-band top moves from r²SCAN to HSE06, so that charge isn't counted. Whether a charge more positive than +1 is stable isn't known, since that turns on an energy that this method can't give.", "O₂ is taken as no richer than at 1000 K and 1 bar, and all else is at 0 K. With the Fermi level less than 1.90 eV below the conduction-band bottom its energy is below zero, so it would form until it had pushed the Fermi level back.", "With two or more holes, this defect may have a lower structure than the search found, since two O atoms can then bond, and not every pair was tried. So the values that this is likeliest to change aren't given, and the others are for the structures that were found."]}, "run_times": {"this_property": ["Our DFT code, r²SCAN single point (28 atoms, 45 k-points): 21 s on 4 vCPUs (AMD EPYC).", "Our DFT code, HSE06 single point with band energies (28 atoms, 36 k-points, bands at 2 k-points): 3.3 min on 16 vCPUs (Intel Xeon).", "Our DFT code, r²SCAN single point with band energies (28 atoms, 96 k-points, bands at 4 k-points): 22 s on 4 vCPUs (Intel Xeon).", "Our DFT code, r²SCAN DFPT Γ-point phonons, permittivity and Born charges with their ground state (28 atoms, 45 k-points): 39 min on 4 vCPUs (AMD EPYC 9R45).", "pydefect, finite-size charge corrections, 19 runs: 2 to 4 s each on 4 vCPUs, summing to 49 s.", "Our DFT code, r²SCAN single point, 6 runs (84 atoms, 1 k-point): from 8 s (charged cell) to 45 s (spin-polarised) on 16 vCPUs (Intel Xeon), summing to 2.3 min.", "Its runs, timed or not, include those on the perfect crystal, and any on an element, but not those behind its hull of competing phases."]}}